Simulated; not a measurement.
{"formula": "SmBS3", "space_group": "Pna2_1", "property": "phonon spectrum", "method": {"name": "harmonic phonons by finite displacements in r²SCAN", "program": "Our DFT code for the forces and phonopy 4.13 for the dynamical matrices, with our own scripts for the force constants, their interpolation and the sums", "known_error": "In our tests of r²SCAN on insulators without moments, the highest optical frequency at Γ, without any longitudinal shift, was typically 1.3% from the measured one (91 crystals) and the entropy at 298 K 1.2% (62), with nine in ten within about 6 and 4%, but one soft polar mode was 30% too low. Those tests had phonopy's usual interpolation, and not this one, which hasn't been tested against measurement. It's least sure for the softest sound waves, which it can make too stiff or too soft, and so for the displacements, above all in layers, chains or molecules."}, "notes": ["The force constants are from frozen waves at 8 distinct wavevectors, on a superlattice that is at least 12 Å across.", "The LO–TO splitting is from Born charges and ε∞ found by perturbation theory in our DFT code with r²SCAN.", "The optical frequencies at Γ are without the shift of the longitudinal modes.", "The sums over the modes are given whether or not the crystal survives to each temperature, and leave out anharmonicity and thermal expansion.", "The sums also lack the part of the 4f electrons that are held in the core.", "An instability between the calculated wavevectors could be missed, as could a weak one to a uniform strain.", "The Debye temperature is that of a Debye spectrum with the same mean frequency, and can lie far from the usual one, which rests on the sound waves.", "Wavevectors q are in the reciprocal axes of the conventional cell.", "Our tests of these vibrations against measurement had no crystal with a partly filled 4f shell in the core.", "The remaining notes are on the crystal's structure and ground state.", "Sm is calculated as trivalent, with its 4f electrons held in the core, so their moment and levels are left out. Its PAW file is pslibrary's, regenerated with an added f projector that was set by agreement with VASP.", "Sm's empty 4f level may really lie below the conduction band, and narrow the gap.", "The gap in r²SCAN is usually too narrow, unless a real 4f level lies inside it."], "structure": {"cell": {"a": 7.389, "b": 6.078, "c": 8.854}, "sites": [["Sm", "4a", 0.1177, 0.0619, 0], ["B", "4a", 0.1435, 0.5998, 0.1697], ["S", "4a", 0.0043, 0.3867, 0.5082], ["S", "4a", 0.1741, 0.8318, 0.2976], ["S", "4a", 0.2061, 0.8655, 0.6988]], "relaxed_in": "r²SCAN", "starting_structure": "a measured one from the Crystallography Open Database"}, "values": {"has_imaginary_modes": false, "highest_frequency_cm-1": 897, "optical_frequencies_at_gamma_cm-1": [72, 74, 79, 84, 90, 91, 95, 105, 124, 125, 125, 133, 134, 141, 143, 151, 155, 158, 164, 168, 169, 176, 181, 187, 187, 188, 189, 205, 212, 214, 215, 229, 235, 275, 278, 283, 287, 306, 310, 317, 334, 424, 428, 429, 429, 457, 458, 462, 462, 809, 812, 820, 821, 859, 871, 879, 880], "highest_longitudinal_frequency_at_gamma_cm-1": 897, "frequencies_at_zone_boundary_cm-1": {"q = (1/2, 1/2, 0)": [23, 23, 46, 46, 82, 82, 91, 91, 96, 96, 106, 106, 124, 124, 138, 138, 147, 147, 151, 151, 166, 166, 171, 171, 186, 186, 189, 189, 205, 205, 210, 210, 214, 214, 231, 231, 285, 285, 290, 290, 315, 315, 316, 316, 428, 428, 431, 431, 457, 457, 458, 458, 825, 825, 826, 826, 867, 867, 874, 874], "q = (1/2, 1/2, 1/2)": [32, 32, 38, 38, 81, 81, 82, 82, 102, 102, 106, 106, 130, 130, 142, 142, 147, 147, 151, 151, 168, 168, 170, 170, 180, 180, 185, 185, 208, 208, 208, 208, 219, 219, 226, 226, 284, 284, 293, 293, 314, 314, 315, 315, 428, 428, 431, 431, 456, 456, 458, 458, 818, 818, 831, 831, 868, 868, 874, 874], "q = (0, 1/2, 1/2)": [37, 37, 49, 49, 69, 69, 80, 80, 93, 93, 108, 108, 132, 132, 141, 141, 154, 154, 156, 156, 165, 165, 167, 167, 175, 175, 192, 192, 201, 201, 210, 210, 220, 220, 228, 228, 281, 281, 296, 296, 306, 306, 322, 322, 428, 428, 431, 431, 457, 457, 458, 458, 817, 817, 832, 832, 864, 864, 875, 875], "q = (0, 1/2, 0)": [39, 39, 52, 52, 72, 72, 82, 82, 98, 98, 106, 106, 132, 132, 142, 142, 147, 147, 154, 154, 163, 163, 170, 170, 173, 173, 190, 190, 199, 199, 210, 210, 222, 222, 231, 231, 286, 286, 293, 293, 307, 307, 322, 322, 427, 427, 432, 432, 458, 458, 458, 458, 821, 821, 834, 834, 863, 863, 872, 872], "q = (0, 0, 1/2)": [52, 52, 53, 53, 83, 83, 83, 83, 91, 91, 97, 97, 128, 128, 128, 128, 150, 150, 152, 152, 159, 159, 171, 171, 180, 180, 190, 190, 196, 196, 201, 201, 225, 225, 234, 234, 277, 277, 287, 287, 312, 312, 326, 326, 426, 426, 429, 429, 459, 459, 460, 460, 814, 814, 819, 819, 876, 876, 882, 882], "q = (1/2, 0, 0)": [56, 56, 61, 61, 79, 79, 87, 87, 94, 94, 108, 108, 120, 120, 131, 131, 138, 138, 155, 155, 166, 166, 170, 170, 180, 180, 186, 186, 198, 198, 211, 211, 220, 220, 230, 230, 278, 278, 278, 278, 312, 312, 327, 327, 426, 426, 431, 431, 458, 458, 460, 460, 811, 811, 823, 823, 867, 867, 891, 891], "q = (1/2, 0, 1/2)": [62, 62, 62, 62, 74, 74, 74, 74, 104, 104, 104, 104, 122, 122, 122, 122, 150, 150, 150, 150, 167, 167, 167, 167, 185, 185, 185, 185, 200, 200, 200, 200, 227, 227, 227, 227, 279, 279, 279, 279, 320, 320, 320, 320, 428, 428, 428, 428, 459, 459, 459, 459, 816, 816, 816, 816, 881, 881, 881, 881]}, "dispersion_cm-1": {"(ζ, 0, 0)": {"ζ = 0": [0, 0, 0, 72, 74, 79, 84, 90, 91, 96, 105, 125, 125, 125, 134, 141, 143, 143, 155, 158, 164, 168, 169, 176, 176, 181, 187, 188, 189, 193, 212, 214, 215, 215, 229, 235, 275, 278, 283, 287, 306, 312, 317, 334, 424, 428, 429, 433, 457, 458, 462, 462, 809, 812, 820, 827, 859, 871, 880, 897], "ζ = 1/4*": [31, 34, 48, 72, 74, 76, 83, 93, 94, 94, 103, 119, 122, 127, 131, 135, 139, 142, 156, 159, 164, 166, 169, 170, 176, 183, 186, 188, 193, 196, 210, 214, 217, 219, 229, 233, 276, 278, 281, 283, 308, 316, 318, 332, 424, 428, 429, 432, 458, 458, 461, 461, 810, 812, 820, 826, 862, 870, 884, 895], "ζ = 1/2": [56, 56, 61, 61, 79, 79, 87, 87, 94, 94, 108, 108, 120, 120, 131, 131, 138, 138, 155, 155, 166, 166, 170, 170, 180, 180, 186, 186, 198, 198, 211, 211, 220, 220, 230, 230, 278, 278, 278, 278, 312, 312, 327, 327, 426, 426, 431, 431, 458, 458, 460, 460, 811, 811, 823, 823, 867, 867, 891, 891]}, "(0, ζ, 0)": {"ζ = 0": [0, 0, 0, 72, 74, 79, 84, 90, 95, 105, 106, 124, 125, 131, 133, 134, 141, 149, 151, 155, 158, 164, 169, 169, 176, 187, 187, 188, 189, 205, 205, 213, 214, 215, 229, 235, 275, 283, 287, 294, 306, 310, 318, 334, 424, 428, 429, 429, 457, 458, 462, 462, 812, 820, 821, 837, 859, 871, 879, 880], "ζ = 1/4*": [35, 38, 45, 60, 64, 77, 79, 87, 93, 102, 108, 116, 124, 134, 136, 141, 141, 150, 152, 158, 160, 164, 166, 172, 178, 182, 184, 189, 191, 203, 204, 216, 219, 223, 225, 232, 278, 288, 290, 292, 308, 308, 317, 330, 425, 427, 431, 431, 457, 458, 460, 461, 817, 820, 827, 836, 861, 867, 875, 877], "ζ = 1/2": [39, 39, 52, 52, 72, 72, 82, 82, 98, 98, 106, 106, 132, 132, 142, 142, 147, 147, 154, 154, 163, 163, 170, 170, 173, 173, 190, 190, 199, 199, 210, 210, 222, 222, 231, 231, 286, 286, 293, 293, 307, 307, 322, 322, 427, 427, 432, 432, 458, 458, 458, 458, 821, 821, 834, 834, 863, 863, 872, 872]}, "(0, 0, ζ)": {"ζ = 0": [0, 0, 0, 72, 74, 79, 84, 90, 91, 95, 105, 124, 125, 125, 133, 134, 143, 150, 151, 158, 164, 167, 168, 169, 176, 181, 187, 187, 188, 194, 205, 212, 214, 229, 235, 235, 275, 278, 283, 290, 310, 314, 317, 334, 424, 428, 429, 430, 457, 458, 462, 462, 809, 817, 820, 821, 871, 879, 880, 884], "ζ = 1/4*": [28, 29, 45, 67, 70, 80, 84, 88, 92, 93, 102, 115, 126, 126, 131, 132, 145, 151, 151, 157, 157, 164, 168, 172, 178, 181, 188, 189, 189, 196, 204, 207, 219, 229, 235, 235, 276, 278, 284, 289, 310, 313, 320, 332, 424, 427, 429, 430, 458, 459, 461, 461, 810, 818, 818, 820, 872, 879, 880, 883], "ζ = 1/2": [52, 52, 53, 53, 83, 83, 83, 83, 91, 91, 97, 97, 128, 128, 128, 128, 150, 150, 152, 152, 159, 159, 171, 171, 180, 180, 190, 190, 196, 196, 201, 201, 225, 225, 234, 234, 277, 277, 287, 287, 312, 312, 326, 326, 426, 426, 429, 429, 459, 459, 460, 460, 814, 814, 819, 819, 876, 876, 882, 882]}}, "density_of_states": {"bin_width_cm-1": 50, "percent_of_modes": [4, 12, 14, 19, 11, 7, 7, 0, 7, 7, 0, 0, 0, 0, 0, 0, 7, 7]}, "mean_frequency_cm-1": 298, "mean_frequency_by_element_cm-1": {"Sm": 99, "B": 627, "S": 255}, "debye_temperature_of_the_mean_frequency_K": 572, "widest_gap_cm-1": 347, "branch_groups": [{"branches": 36, "range_cm-1": [0, 235], "kinetic_energy_percent": {"S": 63, "Sm": 33}}, {"branches": 4, "range_cm-1": [275, 295], "kinetic_energy_percent": {"S": 94}}, {"branches": 4, "range_cm-1": [306, 334], "kinetic_energy_percent": {"S": 96}}, {"branches": 4, "range_cm-1": [424, 433], "kinetic_energy_percent": {"B": 67, "S": 33}}, {"branches": 4, "range_cm-1": [456, 462], "kinetic_energy_percent": {"S": 81, "B": 18}}, {"branches": 4, "range_cm-1": [809, 837], "kinetic_energy_percent": {"B": 84, "S": 16}}, {"branches": 4, "range_cm-1": [859, 897], "kinetic_energy_percent": {"B": 84, "S": 16}}], "zero_point_energy_meV_per_atom": 55.5, "vibrational_free_energy_meV_per_atom": {"50 K": 55, "100 K": 52, "200 K": 38, "298 K": 14, "600 K": -95, "1000 K": -296}, "vibrational_entropy_J_per_K_mol_atoms": {"50 K": 2.9, "100 K": 8.6, "200 K": 18.8, "298 K": 26.4, "600 K": 41.9, "1000 K": 54.1}, "isochoric_heat_capacity_J_per_K_mol_atoms": {"50 K": 5.2, "100 K": 11.6, "200 K": 17.6, "298 K": 20.4, "600 K": 23.4, "1000 K": 24.3}, "isochoric_specific_heat_at_298_K_J_per_g_K": 0.396, "mean_on_site_force_constant_N_per_m": {"Sm": 111, "B": 295, "S": 168}, "rms_displacement_along_one_axis_at_298_K_Å": {"Sm": 0.104, "B": 0.1, "S": 0.106}, "rms_displacement_along_one_axis_at_0_K_Å": {"Sm": 0.038, "B": 0.061, "S": 0.054}, "rms_displacement_by_axis_at_298_K_Å": {"Sm": {"a": 0.099, "b": 0.123, "c": 0.086}, "B": {"a": 0.104, "b": 0.102, "c": 0.096}, "S": {"a": 0.109, "b": 0.114, "c": 0.095}}}, "ground_state": {"method": "r²SCAN", "program": "our DFT code", "energy_above_hull_meV_per_atom": 0, "magnetic_order_without_4f_moments": "none"}, "notes_on_the_results": {"notes": ["For the interpolation, each force constant, apart from the dipoles' part, which is summed by Ewald's method, is shared among its pair's periodic images, with weights that fall as the seventh power of their distance, and the shares are then adjusted to meet Born and Huang's conditions of rotational invariance and zero stress. That leaves the modes at the superlattice's own wavevectors as they were calculated.", "The zone's boundary is listed only where a wave doubles the cell. The softest mode there has 69% of its kinetic energy on Sm and 30% on S.", "The dispersion's lines are in the reciprocal axes of the conventional cell, and run from Γ up to the wave that doubles the primitive cell. A point with * is interpolated, which is least sure for the lowest branches, and can make a real mode imaginary, or an imaginary one real. At ζ = 0 the longitudinal modes have their shift for that direction."]}, "run_times": {"this_property": ["Our DFT code, r²SCAN single point (20 atoms, 64 k-points): 40 s on 4 vCPUs (AMD EPYC).", "Our DFT code, r²SCAN single point, 135 runs: from 10 s (20 atoms, 64 k-points) to 47 s (40 atoms, 32 k-points) on 16 vCPUs, summing to 64 min.", "Our DFT code, r²SCAN DFPT permittivity and Born charges with their ground state (20 atoms, 54 k-points, 96-point k-mesh for the field's response in a reduced basis): 2.5 min on 16 vCPUs (AMD EPYC).", "phonopy, phonon spectrum and thermal properties from given force constants (20 atoms): 6 s on 4 vCPUs (Intel Xeon).", "phonopy, phonon spectrum and thermal properties from given force constants (20 atoms): 26 s on 1 vCPU (Intel Xeon).", "phonopy, phonon density of states from given force constants (20 atoms): 5 s on 1 vCPU (Intel Xeon).", "phonopy, phonon dispersion from given force constants (20 atoms): 1 s on 1 vCPU (Intel Xeon).", "Together these used 18 vCPU-hours."]}}